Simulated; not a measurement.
{"material": "amorphous W₅₈Ir₃₇Fe₅", "nominal_atomic_percent": {"Fe": 5.0, "Ir": 37.0, "W": 58.0}, "how_its_cells_were_made": "The learned potential PET-OMat-S 1.0 cooled 6 melts of about 100 atoms (starting temperature 2700 to 3100 K) at 22 to 73 K/ps, with its pressure corrected to DFT's, to 45% of their starting temperature, and then to 300 K in a few ps. VASP, in r²SCAN at one k-point, with collinear spin from a ferromagnetic start, then relaxed each glass's atoms and volume at 0 K. So fast a quench leaves more disorder than a real glass has, and the composition may really crystallise or unmix.", "cell": "Number 1 of 6. One cell's values scatter about the glass's.", "atoms_in_the_cell": {"Fe": 5, "Ir": 36, "W": 57}, "structure": {"method": "A learned potential's quench, relaxed in r²SCAN by VASP.", "cubic_cell_side_angstrom": 11.5, "positions_angstrom": {"Fe": [[8.26, 10.08, 9.47], [0.52, 1.21, 7.42], [5.51, 6.79, 7.71], [10.49, 5.74, 5.35], [7.51, 2.41, 7.91]], "Ir": [[10.93, 3.16, 8.43], [11.46, 10.01, 6.34], [4.94, 8.39, 5.73], [0.04, 1.28, 10.36], [4.58, 4.52, 7.35], [6.98, 2.11, 1.44], [5.89, 9.17, 10.36], [4.58, 9.55, 3.4], [10.61, 4.11, 11.26], [6.22, 0.19, 8.98], [10.07, 7.37, 7.3], [7.01, 4.86, 8.4], [2.63, 1.82, 9.53], [8.85, 3.84, 4.69], [7.14, 6.43, 1.4], [3.01, 0.33, 3.44], [3.9, 3.48, 5.01], [4.45, 2.44, 2.49], [1.22, 8.22, 8.42], [11.45, 8.68, 0.97], [2.1, 7.23, 1.51], [8.57, 11.47, 2.2], [4.52, 3.77, 9.9], [8.59, 4.13, 1.84], [5.11, 1.12, 5.0], [5.21, 5.78, 5.12], [6.75, 9.35, 1.73], [0.22, 9.57, 3.7], [0.31, 2.4, 1.26], [0.79, 7.63, 5.64], [3.16, 8.42, 10.76], [7.64, 1.53, 4.14], [7.07, 2.62, 10.27], [10.02, 5.85, 9.45], [8.81, 6.31, 3.44], [10.92, 10.69, 8.76]], "W": [[2.24, 0.65, 0.69], [2.98, 3.15, 0.49], [8.91, 9.79, 7.11], [9.25, 8.93, 2.3], [3.44, 5.7, 11.46], [6.49, 3.31, 5.9], [9.11, 1.0, 9.2], [3.83, 8.64, 8.22], [9.21, 4.5, 7.14], [1.65, 5.08, 4.63], [10.12, 1.94, 3.34], [7.17, 11.35, 11.4], [4.69, 1.95, 7.85], [4.55, 10.85, 6.69], [6.4, 4.08, 3.4], [1.83, 2.65, 3.31], [0.09, 3.23, 5.58], [4.42, 10.45, 0.73], [10.42, 8.37, 9.88], [9.33, 1.88, 0.35], [7.88, 7.34, 8.8], [1.99, 10.8, 7.87], [3.76, 11.0, 9.71], [8.25, 8.22, 11.33], [6.43, 9.32, 7.73], [10.84, 4.47, 3.07], [9.57, 1.66, 6.34], [5.73, 4.37, 0.78], [3.07, 6.13, 8.99], [2.15, 3.66, 7.29], [9.87, 10.72, 11.35], [5.68, 6.53, 10.36], [9.64, 8.29, 4.89], [2.26, 9.7, 2.03], [1.21, 10.28, 10.72], [9.92, 6.38, 0.93], [3.77, 5.07, 2.73], [0.54, 5.64, 7.54], [8.1, 4.87, 10.8], [2.61, 1.33, 6.07], [7.08, 9.94, 4.6], [7.28, 0.38, 6.51], [3.03, 6.6, 6.48], [1.23, 4.85, 1.41], [4.91, 1.47, 11.34], [0.85, 6.67, 10.68], [5.83, 0.22, 2.65], [6.41, 7.43, 3.68], [1.35, 4.16, 9.97], [0.07, 6.98, 3.2], [4.73, 7.7, 1.33], [9.53, 11.0, 4.6], [3.1, 7.36, 3.91], [0.52, 0.56, 4.8], [11.38, 11.39, 1.94], [2.52, 9.76, 5.22], [7.49, 7.21, 6.11]]}}, "density": {"method": "The volume that VASP's r²SCAN gave after the learned potential's quench.", "known_error": "Against 31 measured amorphous metals it was 3% high on average, and its root-mean-square error in a change was 9%.", "g_per_cm3": 19.3}}